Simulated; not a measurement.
{"formula": "Tl2Ag5F12", "space_group": "P-1", "property": "magnetic ground state among collinear orders", "method": {"name": "r²SCAN", "program": "dft", "known_error": "On insulators without a U in our tests, it told rightly whether a magnet has a net moment or is an antiferromagnet in 124 of 135, missed measured ordered moments by 0.4 μB on average, and gave an order to 9 of 22 that really have none. Its competing phases and elements may have used any of our builds. Put on one zero, their energies agreed within 0.13 meV per atom in nine of ten, but about one magnetic run in fifty ended in another state."}, "notes": ["The moments are spins alone, and a site's is that within a sphere whose radius is about 0.4 of its atom's shortest bond.", "A label such as Ag1 counts that element's sites, in the structure's order.", "The values with spin–orbit coupling rest on a further run, with no atom moved and the spins started along c. All the others leave it out."], "caution": "Some of these results are doubtful; see the notes after them.", "structure": {"cell": {"a": 5.49, "b": 5.591, "c": 9.699, "alpha": 99.87, "beta": 99.35, "gamma": 101.56}, "sites": [["Tl", "2i", 0.2746, 0.1856, 0.4617], ["Ag", "1a", 0, 0, 0], ["Ag", "2i", 0.1939, 0.5961, 0.2008], ["Ag", "2i", 0.3777, 0.6728, 0.8574], ["F", "2i", 0.0271, 0.791, 0.4127], ["F", "2i", 0.0355, 0.2254, 0.2733], ["F", "2i", 0.2061, 0.3438, 0.9649], ["F", "2i", 0.3345, 0.9087, 0.0806], ["F", "2i", 0.4459, 0.5485, 0.6246], ["F", "2i", 0.4849, 0.0559, 0.6359]], "relaxed_in": "r²SCAN", "starting_structure": "a calculated one from the Alexandria database"}, "values": {"magnetic_order": "antiferromagnetic", "kind_of_order_is_decided_in_this_method": false, "net_moment_μB_per_formula_unit": 0.0, "site_moments_μB": {"Ag1": [0.5, -0.5], "F4": [0.1, -0.1], "F3": [0.09, -0.09]}, "with_spin_orbit": {"sizes_of_spin_moments_μB": {"Ag": {"from": 0.0, "to": 0.5}}}, "without_it_on_the_same_k_points": {"sizes_of_spin_moments_μB": {"Ag": {"from": 0.0, "to": 0.5}}}, "list_of_orders": [{"order": "spins opposed in none of the Ag1–Ag1 pairs at 5.49 Å, all at 5.59 Å and all at 9.70 Å", "energy_meV_per_magnetic_atom": -0.7}, {"order": "spins opposed in none of the Ag1–Ag1 pairs at 5.49 Å, all at 5.59 Å and none at 9.70 Å", "energy_meV_per_magnetic_atom": -0.7}, {"order": "spins opposed in all of the Ag1–Ag1 pairs at 5.49 Å, none at 5.59 Å and none at 9.70 Å", "energy_meV_per_magnetic_atom": -0.6}, {"order": "the ground state's order (spins opposed in all of the Ag1–Ag1 pairs at 5.49 Å, none at 5.59 Å and all at 9.70 Å)", "energy_meV_per_magnetic_atom": -0.6}, {"order": "parallel spins", "energy_meV_per_magnetic_atom": 0}]}, "ground_state": {"method": "r²SCAN", "program": "dft", "energy_above_hull_meV_per_atom": 39}, "notes_on_the_results": {"notes": ["By their coarse meshes of k-points, the list's energies can be several meV off.", "The lowest orders that were compared lie within 1 meV per magnetic atom of each other, so in this method the crystal would order only below about 10 K, if at all, unless other pairs of spins couple more strongly.", "The crystal's relaxation began in space group C2/m with 19 atoms in the primitive cell, and didn't keep that symmetry.", "The magnetic order is undecided, since the lowest states are too close to rank with confidence. One of them has a net moment of 1.0 μB per formula unit, and the values are for another. Spins are opposed in all of the Ag1–Ag1 pairs at 5.49 Å and in none at 5.59 Å. The spins form alternating (1 0 −1) layers, 5.0 Å apart.", "This is the lowest state found from 24 collinear starts. The list's distances and energies, per magnetic atom, are from rougher runs with fewer k-points, on one structure close to the final one. With the two compared states relaxed and with the full k-points, this state lies 0.5 meV per magnetic atom below parallel spins. The order that is lowest in the list has no final run to set against this one, so the pattern of the opposed spins is in doubt. The list leaves out further states, from 0.0 up. The atoms that count as magnetic here are 1/5 of the Ag.", "Parallel spins gain 543 meV per magnetic atom by a distortion that changes the crystal's symmetry, to which an opposed order led, and the comparison allows for that.", "The ground state's band edges weren't searched for again with spin–orbit coupling, so its gap with that may be too wide.", "Without a U, the gap in r²SCAN of a compound with moments on an open d shell can be several times too narrow."]}}